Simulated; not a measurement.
{"series": "Guests put into the same voids of amorphous TiSi, in which only the guest changes", "guest": "Bi", "host": "amorphous TiSi", "what": "One extra Bi atom, put in turn into each cell's roomiest void and the roomiest that lies 4.5 Å or more from that, and the lowest way that was found out of the place in which it comes to rest. That can be the site of a host atom, which it has pushed away. These are single hops, often uphill or with neighbours moving too, and not a path across the film.", "method": "Plane-wave PAW DFT in our DFT code, in neutral cells at the host's own lattice, with a Gaussian smearing of 0.1 eV and no vibrational terms. r²SCAN relaxed the atoms to about 0.025 eV/Å, and ran climbing-image elastic bands to 0.06, at the one k-point (¼, ¼, ¼) and without the program's default test that a top has only one unstable direction. Its energies are single points with a search for lower electronic states, on a shifted 2×2×2 mesh, with a smooth cutoff centred on 510 eV, and are extrapolated to no smearing. PBEsol and RPBE have the same structures, scaled to the host's volume in that functional, with no relaxation or search of their own, so a very low barrier can come out negative. They start from r²SCAN's state, or for a foreign guest from V to Ni afresh, with a moment on it.", "search": "The learned potential PET-MAD-S 1.6 let the guest fall, up to six times, to any lower state that it found within 2 Å or behind a barrier under 0.3 eV. It then pulled it in up to 16 directions until it rested in a well 2 Å or more away, and relaxed up to six of those paths. r²SCAN ran up to four of the lowest. From r²SCAN's start, another learned potential then made bands to up to 32 points around the guest, and r²SCAN ran up to three of the lowest. Where r²SCAN met a lower start, both searches proposed again from there, for up to six rounds in all. r²SCAN's lowest band from the last start that moves the guest 1.8 Å or more is given, with any that ends in a well preferred.", "definitions": "The solution energy is the cell's with the guest, less the host's and that of an atom of the guest's element. Where the host relaxed to a lower state once the guest was taken out, that state is the reference (host_settled_by_eV). The barrier is the path's top over its start, and the top over the element is the sum of those two. Any settling of the glass along the path counts in its top and end. An element's reference is its crystal, relaxed in each functional: rhombohedral Bi. A rate is (kT/h) exp(−barrier/kT), with that prefactor assumed, for a guest that is already at the start. It ignores the hop back, and so is no rate of diffusion. Neighbours lie within 0.45 Å of the sum of the two covalent radii. Charges and volumes are Bader's, and are null where the program warned of unstable basins at or beside the guest, and for Be, whose charges proved erratic. Moments are Hirshfeld's, and in a host that is otherwise no magnet a small one on the cell alone may be an artefact. atoms_near lists those within 3.6 Å of the guest, by their x, y and z from it in Å. band is at the one k-point, and gives each image's distance of the guest from its start in Å, and its energy in eV. Of the other bands, an unfinished one was usually stopped as too high, so its top is no saddle, and one to no well ends under 0.05 eV below its top. band's_warnings are the program's own codes. estimated_change_at_a_relaxed_volume_eV comes from the pressures and the bulk modulus, and isn't included in any value.", "lab_check": "This missed its check. It rests on three loose measurements of Cu's activation energy, with a mark of 25% on average. The last probably includes the energy of solution, and our mean top over the element is 58% under it. We found no value that we could use for amorphous Ta–N, Ta–Si–N, Ti–Si–N, W–N or a carbide. In 32 scored cases in metallic glasses the same barrier was on average 53% off, and too low in all. So these single hops' barriers and rates shouldn't be taken for those of long-range diffusion. No solution energy was checked.", "known_errors": "Sites differ, so in nitrides and carbides a case's mean solution energy has a standard error of about 0.24 eV (34% of its typical size), and its mean barrier one of 0.23 eV (18%). In other hosts those are 0.16 eV (26%) and 0.18 eV (16%). A missed path leaves a barrier too high, and a missed site leaves a solution energy too high and usually its barrier too low. A settling of the glass that no run exposed counts as binding, and leaves a solution energy too low. The later rounds of the search lowered the first round's top by over 0.1 eV in 161 of 791 voids. In 5% of hops the motion across the top is chiefly the host's, so the barrier of the guest's own step may differ. In 15 cases, a search twice as hard from another seed moved 90 solution energies by a mean of 0.24 eV (31% of their mean size): 22 down and 14 up by over 0.1 eV, and at worst by 2.0. It moved 88 barriers by a mean of 0.29 eV (22% of their mean size): 22 down and 24 up by over 0.1 eV, and at worst by 2.5. It moved those 15 cases' mean barriers by a mean of 0.16 eV (12% of their mean size). Going from the one k-point to the mesh moved 1309 barriers of voids and vacancies by a mean of 0.05 eV (5% of their mean size), and a 3×3×3 mesh then moved 16 voids' barriers by a mean of 0.02 eV (1% of their mean size). VASP's r²SCAN, on the same structures, differed from 23 barriers by a mean of 0.005 eV (0.5% of their mean size). The test of a top's order left 13 voids' barriers unchanged, 12 of them in metallic glasses. Three more, in trial cells of nitrides, gave no comparison, as the repeat found a lower start. No larger cell was tried.", "the_host": {"cells": "3 periodic cells with no surface, chosen from four or five for a low energy and no strong Bragg peak, though so small a cell can be partly ordered or demixed. Learned potentials quenched them from the melt (NEP89, under 1 GPa, at about 2, 10 and 30 K/ps). The learned PET-MAD-S 1.6 annealed each briefly and kept whichever of 450 or more local disturbances, swaps of unlike atoms among them, lowered it, and r²SCAN relaxed it to about zero stress. Such a glass can still settle further, and a deposited film can be more porous, less pure or crystalline.", "atoms_in_a_cell": {"Si": 54, "Ti": 54}, "in_r²SCAN_without_spin": {"density_g_cm3": 4.21, "one_cell's_rough_bulk_modulus_GPa": 140, "states_at_the_Fermi_level_per_eV_and_atom": 0.58, "mean_Bader_charges_e": {"Si": -1.16, "Ti": 1.16}}}, "over_the_voids": {"solution_energy_eV": {"count": 6, "mean": {"r²SCAN": 1.67, "PBEsol": 1.48, "RPBE": 1.62}, "r²SCAN's_range": [0.65, 2.45], "r²SCAN's_standard_error": 0.26, "methods'_agreement_beyond_0.05_eV": {"on_each_member's_sign": {"agree": 6, "disagree": 0}, "on_each_pair's_order": {"agree": 14, "disagree": 1}}}, "barrier_eV": {"count": 5, "mean": {"r²SCAN": 1.94, "PBEsol": 1.94, "RPBE": 1.73}, "r²SCAN's_range": [1.03, 2.71], "r²SCAN's_standard_error": 0.29, "methods'_agreement_beyond_0.05_eV": {"on_each_member's_sign": {"agree": 5, "disagree": 0}, "on_each_pair's_order": {"agree": 9, "disagree": 0, "too_close_to_tell": 1}}}, "top_over_the_element_eV": {"count": 5, "mean": {"r²SCAN": 3.68, "PBEsol": 3.52, "RPBE": 3.45}, "r²SCAN's_range": [3.36, 4.31], "r²SCAN's_standard_error": 0.18, "methods'_agreement_beyond_0.05_eV": {"on_each_member's_sign": {"agree": 5, "disagree": 0}, "on_each_pair's_order": {"agree": 8, "disagree": 2}}}}, "voids": [{"cell": 1, "took_the_site_of_a_host_atom": "Si", "solution_energy_eV": {"r²SCAN": 2.09, "PBEsol": 1.76, "RPBE": 1.91}, "barrier_eV": {"r²SCAN": 1.74, "PBEsol": 1.86, "RPBE": 1.57}, "top_over_the_element_eV": {"r²SCAN": 3.83, "PBEsol": 3.62, "RPBE": 3.49}, "end_over_start_eV": {"r²SCAN": 1.22, "PBEsol": 1.4, "RPBE": 1.17}, "log10_of_the_hop's_rate_per_s": {"100 °C": {"r²SCAN": -10.6, "PBEsol": -12.2, "RPBE": -8.3, "spread": 3.9}, "400 °C": {"r²SCAN": 0.1, "PBEsol": -0.8, "RPBE": 1.4, "spread": 2.2}}, "in_r²SCAN": {"start's_distance_from_the_void_Å": 1.4, "at_the_start": {"neighbours": {"Si": {"count": 3, "shortest_Å": 2.76, "mean_Å": 2.81}, "Ti": {"count": 7, "shortest_Å": 2.74, "mean_Å": 2.97}}, "charge_e": -0.52, "volume_Å³": 24.3, "moment_μB": 0.0, "atoms_near": "Ti 0.47 2.35 1.32; Si -2.29 -0.52 -1.45; Si -0.55 -1.12 2.47; Ti 0.14 -0.80 -2.67; Ti 0.38 -2.81 0.64; Si 1.10 2.29 -1.43; Ti 2.30 -0.45 1.85; Ti -2.63 1.47 0.18; Ti -2.52 -1.49 0.94; Ti -1.25 1.91 -2.37; Si 2.85 -1.63 -0.34; Si 2.46 0.36 -2.22; Si -1.30 -2.71 -1.53; Si 2.90 1.72 0.16"}, "host_atoms_displaced_over_1_Å_at_the_start": {"Si": 3, "Ti": 2}, "rise_in_the_cell's_pressure_on_insertion_GPa": 2.37, "estimated_change_at_a_relaxed_volume_eV": {"solution_energy": -0.2, "barrier": -0.26}, "at_the_top": {"neighbours": {"Si": {"count": 2, "shortest_Å": 2.62, "mean_Å": 2.64}, "Ti": {"count": 6, "shortest_Å": 2.57, "mean_Å": 2.97}}, "charge_e": -0.44, "volume_Å³": 24.0, "moment_μB": 0.0, "cell's_moment_μB": 0.4, "atoms_near": "Ti -0.59 -1.12 2.24; Si -0.28 -0.83 -2.47; Si 2.39 1.01 0.53; Ti -0.76 1.79 -1.90; Ti 2.15 0.13 -2.00; Ti 2.32 -1.86 0.30; Si -2.01 2.28 0.21; Ti -0.67 -3.05 -0.10; Si -1.28 1.44 2.50; Si -3.03 0.44 -1.16; Si 1.73 2.58 -1.43; Ti 1.40 1.62 2.74; Si 1.87 -0.93 2.79"}, "moving_most_across_the_top": "the guest", "at_the_end": {"neighbours": {"Si": {"count": 3, "shortest_Å": 2.62, "mean_Å": 2.77}, "Ti": {"count": 6, "shortest_Å": 2.6, "mean_Å": 2.96}}, "charge_e": -0.38, "volume_Å³": 23.4, "moment_μB": 0.0}, "jump_Å": 2.41, "neighbours_left_behind": 6, "other_atoms_that_moved_over_1_Å": ["Si 1.7", "Si 1.5", "Ti 1.2", "Si 1.2", "Si 1.1", "Si 1.0"], "band": [[0.0, 0.0], [1.1, 1.18], [1.7, 1.36], [2.5, 1.64], [2.5, 1.6], [2.5, 1.59], [2.4, 1.19]], "other_bands'_tops_eV": ["2.69", "2.98 (unfinished)", "3.34 (unfinished)", "2.09 (unfinished)"], "proposed_paths_that_gave_no_band": 2, "moved_with_spin": false, "rise_in_the_cell's_pressure_from_start_to_top_GPa": 1.22}}, {"cell": 1, "took_the_site_of_a_host_atom": "Si", "solution_energy_eV": {"r²SCAN": 0.65, "PBEsol": 0.88, "RPBE": 0.8}, "barrier_eV": {"r²SCAN": 2.71, "PBEsol": 2.66, "RPBE": 2.39}, "top_over_the_element_eV": {"r²SCAN": 3.36, "PBEsol": 3.54, "RPBE": 3.2}, "end_over_start_eV": {"r²SCAN": 2.06, "PBEsol": 1.95, "RPBE": 1.72}, "log10_of_the_hop's_rate_per_s": {"100 °C": {"r²SCAN": -23.8, "PBEsol": -23.1, "RPBE": -19.4, "spread": 4.4}, "400 °C": {"r²SCAN": -7.2, "PBEsol": -6.8, "RPBE": -4.8, "spread": 2.4}}, "in_r²SCAN": {"start's_distance_from_the_void_Å": 2.1, "at_the_start": {"neighbours": {"Ti": {"count": 8, "shortest_Å": 2.76, "mean_Å": 3.01}}, "charge_e": -0.9, "volume_Å³": 28.6, "moment_μB": 0.0, "atoms_near": "Ti 0.14 2.20 1.67; Ti 1.21 -0.29 -2.51; Ti -1.89 -0.67 -2.12; Ti -2.60 0.47 1.30; Ti 1.19 -2.75 -0.19; Ti 2.38 1.87 -0.38; Si -0.94 -0.54 2.93; Ti 1.82 -0.31 2.66; Si 3.10 -0.51 -0.78; Si 0.20 -2.48 2.28; Ti -1.93 2.72 -0.66; Si -2.57 -2.24 0.15; Si 0.52 2.28 -2.54; Si 0.39 3.51 -0.53"}, "host_atoms_displaced_over_1_Å_at_the_start": {"Si": 9, "Ti": 1}, "rise_in_the_cell's_pressure_on_insertion_GPa": 3.23, "estimated_change_at_a_relaxed_volume_eV": {"solution_energy": -0.38, "barrier": -0.25}, "at_the_top": {"neighbours": {"Si": {"count": 3, "shortest_Å": 2.58, "mean_Å": 2.83}, "Ti": {"count": 6, "shortest_Å": 2.72, "mean_Å": 2.92}}, "charge_e": -0.57, "volume_Å³": 25.4, "moment_μB": 0.0, "atoms_near": "Si 0.82 -1.48 1.95; Ti -1.50 2.21 0.50; Ti 1.97 -1.00 -1.62; Ti -1.24 -1.29 -2.15; Si 1.58 1.67 -1.74; Ti -1.76 0.01 2.37; Ti 0.88 1.31 2.52; Si 0.97 2.85 0.34; Si -1.92 1.39 -2.31; Ti 3.07 1.21 0.54; Si -1.76 -2.78 0.97"}, "moving_most_across_the_top": "Si, 2.6 Å from the guest", "at_the_end": {"neighbours": {"Si": {"count": 2, "shortest_Å": 2.78, "mean_Å": 2.8}, "Ti": {"count": 7, "shortest_Å": 2.71, "mean_Å": 3.08}}, "charge_e": -0.42, "volume_Å³": 25.4, "moment_μB": 0.0}, "jump_Å": 2.1, "neighbours_left_behind": 3, "other_atoms_that_moved_over_1_Å": ["Si 3.1", "Si 2.3", "Si 2.0", "Ti 1.7", "Ti 1.4", "Si 1.2", "Si 1.1"], "band": [[0.0, 0.0], [0.3, 0.36], [0.6, 0.73], [0.8, 1.51], [1.0, 2.0], [1.4, 2.58], [1.6, 1.52], [1.9, 0.62], [1.9, 1.23], [2.0, 1.96], [2.1, 1.99]], "band's_warnings": ["neb_end_point"], "other_bands'_tops_eV": ["3.10 (unfinished)"], "moved_with_spin": false, "rise_in_the_cell's_pressure_from_start_to_top_GPa": 0.94}}, {"cell": 2, "took_the_site_of_a_host_atom": "Si", "solution_energy_eV": {"r²SCAN": 1.98, "PBEsol": 1.96, "RPBE": 2.08}, "barrier_eV": {"r²SCAN": 2.33, "PBEsol": 2.06, "RPBE": 2.0}, "top_over_the_element_eV": {"r²SCAN": 4.31, "PBEsol": 4.02, "RPBE": 4.09}, "end_over_start_eV": {"r²SCAN": 0.53, "PBEsol": 0.16, "RPBE": 0.45}, "log10_of_the_hop's_rate_per_s": {"100 °C": {"r²SCAN": -18.6, "PBEsol": -14.9, "RPBE": -14.2, "spread": 4.4}, "400 °C": {"r²SCAN": -4.3, "PBEsol": -2.3, "RPBE": -1.9, "spread": 2.4}}, "in_r²SCAN": {"start's_distance_from_the_void_Å": 2.0, "at_the_start": {"neighbours": {"Si": {"count": 2, "shortest_Å": 2.92, "mean_Å": 2.92}, "Ti": {"count": 7, "shortest_Å": 2.71, "mean_Å": 2.94}}, "charge_e": -0.83, "volume_Å³": 27.3, "moment_μB": 0.0, "atoms_near": "Ti -0.28 0.15 -2.69; Ti 1.43 -0.73 2.20; Ti -1.65 1.91 1.32; Ti -0.87 -2.43 1.22; Si -0.96 -2.27 -1.57; Si -0.09 2.71 -1.10; Ti -2.87 -0.53 -0.49; Ti 1.67 -2.27 -1.47; Si 3.11 0.39 0.64; Ti 1.65 2.66 1.02; Si -0.45 0.70 3.27; Si 2.25 0.09 -2.51"}, "host_atoms_displaced_over_1_Å_at_the_start": {"Si": 2}, "rise_in_the_cell's_pressure_on_insertion_GPa": 2.46, "estimated_change_at_a_relaxed_volume_eV": {"solution_energy": -0.22, "barrier": -0.03}, "at_the_top": {"neighbours": {"Si": {"count": 1, "shortest_Å": 2.97, "mean_Å": 2.97}, "Ti": {"count": 8, "shortest_Å": 2.78, "mean_Å": 2.96}}, "charge_e": -0.95, "volume_Å³": 27.7, "moment_μB": 0.0, "atoms_near": "Ti -0.66 -2.22 -1.54; Ti 1.64 0.75 2.12; Ti -2.79 -0.11 -0.19; Ti -1.46 -0.71 2.32; Ti 1.06 2.74 -0.31; Ti -1.27 2.18 1.53; Si -1.89 1.94 -1.21; Ti 1.78 0.66 -2.36; Si 2.81 -1.23 0.88; Si 3.06 1.08 -0.13; Si 1.91 -2.02 -1.73; Ti 1.27 -2.26 2.39; Ti -1.76 0.30 -3.11"}, "moving_most_across_the_top": "Si, 3.0 Å from the guest", "at_the_end": {"neighbours": {"Si": {"count": 2, "shortest_Å": 2.72, "mean_Å": 2.76}, "Ti": {"count": 8, "shortest_Å": 2.71, "mean_Å": 2.97}}, "charge_e": -0.78, "volume_Å³": 25.6, "moment_μB": 0.0}, "jump_Å": 3.22, "neighbours_left_behind": 6, "other_atoms_that_moved_over_1_Å": ["Si 2.8", "Si 2.3", "Si 2.1", "Si 1.8", "Ti 1.6", "Si 1.6", "Ti 1.4", "Si 1.3", "Si 1.3", "Ti 1.2", "Ti 1.1", "Si 1.1", "Ti 1.1"], "band": [[0.0, 0.0], [0.1, 0.23], [0.2, 1.21], [0.4, 1.21], [1.0, 1.68], [1.4, 2.04], [2.3, 2.2], [2.7, 2.11], [3.1, 1.53], [3.1, 0.52], [3.2, 0.38]], "other_bands'_tops_eV": ["2.51 (unfinished)", "2.72 (unfinished)"], "moved_with_spin": false, "rise_in_the_cell's_pressure_from_start_to_top_GPa": 0.19}}, {"cell": 2, "took_the_site_of_a_host_atom": "Ti", "solution_energy_eV": {"r²SCAN": 2.45, "PBEsol": 2.15, "RPBE": 2.39}, "barrier_eV": {"r²SCAN": 1.03, "PBEsol": 1.31, "RPBE": 0.93}, "top_over_the_element_eV": {"r²SCAN": 3.48, "PBEsol": 3.46, "RPBE": 3.31}, "end_over_start_eV": {"r²SCAN": 0.66, "PBEsol": 0.94, "RPBE": 0.65}, "log10_of_the_hop's_rate_per_s": {"100 °C": {"r²SCAN": -1.0, "PBEsol": -4.8, "RPBE": 0.3, "spread": 5.1}, "400 °C": {"r²SCAN": 5.5, "PBEsol": 3.3, "RPBE": 6.2, "spread": 2.9}}, "in_r²SCAN": {"start's_distance_from_the_void_Å": 1.9, "at_the_start": {"neighbours": {"Si": {"count": 2, "shortest_Å": 2.87, "mean_Å": 2.87}, "Ti": {"count": 6, "shortest_Å": 2.7, "mean_Å": 2.91}}, "charge_e": -0.54, "volume_Å³": 24.6, "moment_μB": 0.0, "atoms_near": "Ti 2.39 -0.84 0.93; Ti -2.73 0.49 -0.03; Ti 1.20 1.29 -2.17; Si -0.98 1.95 1.85; Si -1.71 -1.74 -1.54; Ti -0.33 -2.70 0.96; Ti -0.86 -0.49 2.73; Si 1.49 0.45 2.67; Si 1.67 -1.19 -2.38; Si -1.46 0.65 -2.77; Si 0.19 3.24 0.37; Ti 2.70 1.99 0.41; Si 2.25 -2.66 -0.59; Si -0.84 2.92 -1.82"}, "host_atoms_displaced_over_1_Å_at_the_start": {"Ti": 1}, "rise_in_the_cell's_pressure_on_insertion_GPa": 2.28, "estimated_change_at_a_relaxed_volume_eV": {"solution_energy": -0.19, "barrier": -0.24}, "at_the_top": {"neighbours": {"Si": {"count": 3, "shortest_Å": 2.79, "mean_Å": 2.8}, "Ti": {"count": 7, "shortest_Å": 2.73, "mean_Å": 3.05}}, "charge_e": -0.6, "volume_Å³": 25.6, "moment_μB": 0.0, "atoms_near": "Ti 0.37 -2.12 1.68; Ti -2.36 1.31 0.68; Si -0.23 1.43 -2.38; Si -1.49 -0.79 -2.22; Ti 2.09 1.13 1.49; Si 2.37 -0.35 -1.48; Ti 0.63 -2.46 -1.82; Si -0.27 2.35 2.10; Ti 1.92 2.15 -1.43; Ti -2.74 -1.66 0.79; Ti -0.16 0.09 3.38; Si 3.09 -1.30 1.07; Si -1.07 -3.36 -0.10"}, "moving_most_across_the_top": "Ti, 2.8 Å from the guest", "at_the_end": {"neighbours": {"Si": {"count": 3, "shortest_Å": 2.61, "mean_Å": 2.81}, "Ti": {"count": 7, "shortest_Å": 2.63, "mean_Å": 2.96}}, "charge_e": -0.73, "volume_Å³": 25.4, "moment_μB": 0.0}, "jump_Å": 2.05, "neighbours_left_behind": 3, "other_atoms_that_moved_over_1_Å": ["Ti 2.3", "Si 1.8", "Ti 1.6", "Si 1.4"], "band": [[0.0, 0.0], [0.1, 0.18], [0.5, 0.66], [0.8, 0.99], [1.1, 1.04], [1.8, 0.99], [2.0, 0.72]], "band's_warnings": ["neb_end_point"], "other_bands'_tops_eV": ["1.34 (unfinished)", "1.39 (unfinished)", "3.38 (unfinished)", "1.77 (unfinished)"], "moved_with_spin": false, "rise_in_the_cell's_pressure_from_start_to_top_GPa": 1.16}}, {"cell": 3, "took_the_site_of_a_host_atom": "Ti", "no_barrier": "Its band didn't settle on a saddle.", "solution_energy_eV": {"r²SCAN": 1.28, "PBEsol": 0.99, "RPBE": 1.1}, "in_r²SCAN": {"start's_distance_from_the_void_Å": 2.4, "at_the_start": {"neighbours": {"Si": {"count": 1, "shortest_Å": 2.75, "mean_Å": 2.75}, "Ti": {"count": 7, "shortest_Å": 2.77, "mean_Å": 3.08}}, "charge_e": -0.54, "volume_Å³": 27.0, "moment_μB": 0.0, "atoms_near": "Si -0.24 -0.88 2.59; Ti -1.34 -1.19 -2.11; Ti 2.13 0.37 1.78; Ti -2.50 0.27 1.70; Ti 0.84 -2.80 0.86; Si -1.08 1.66 -2.35; Ti -0.72 3.00 -0.19; Si -2.81 1.15 -0.74; Si 1.11 -0.46 -2.97; Si 3.07 0.96 -0.47; Ti 2.70 -1.58 -1.03; Ti -2.20 -2.44 1.19"}, "host_atoms_displaced_over_1_Å_at_the_start": {"Si": 9, "Ti": 4}, "rise_in_the_cell's_pressure_on_insertion_GPa": 3.05, "estimated_change_at_a_relaxed_volume_eV": {"solution_energy": -0.33}}}, {"cell": 3, "took_the_site_of_a_host_atom": "Si", "solution_energy_eV": {"r²SCAN": 1.54, "PBEsol": 1.12, "RPBE": 1.41}, "barrier_eV": {"r²SCAN": 1.87, "PBEsol": 1.83, "RPBE": 1.75}, "top_over_the_element_eV": {"r²SCAN": 3.42, "PBEsol": 2.95, "RPBE": 3.16}, "end_over_start_eV": {"r²SCAN": 1.82, "PBEsol": 1.88, "RPBE": 1.73}, "log10_of_the_hop's_rate_per_s": {"100 °C": {"r²SCAN": -12.4, "PBEsol": -11.8, "RPBE": -10.7, "spread": 1.7}, "400 °C": {"r²SCAN": -0.9, "PBEsol": -0.5, "RPBE": 0.1, "spread": 1.0}}, "host_settled_by_eV": {"r²SCAN": 0.27}, "in_r²SCAN": {"start's_distance_from_the_void_Å": 2.7, "at_the_start": {"neighbours": {"Si": {"count": 2, "shortest_Å": 2.86, "mean_Å": 2.87}, "Ti": {"count": 7, "shortest_Å": 2.67, "mean_Å": 2.93}}, "charge_e": -0.69, "volume_Å³": 25.2, "moment_μB": 0.0, "atoms_near": "Ti 2.53 -0.11 -0.86; Ti 1.71 1.92 1.13; Ti -1.69 1.16 1.96; Si -2.24 -1.76 -0.24; Si -0.87 -1.25 2.46; Ti -2.58 1.09 -0.75; Ti -0.16 -2.35 -1.75; Si -1.39 0.15 -2.76; Si -0.58 3.04 0.03; Ti 0.29 2.21 -2.17; Ti 1.40 -2.39 1.69; Si 0.99 -0.42 -3.15; Si 3.06 -0.42 1.62"}, "host_atoms_displaced_over_1_Å_at_the_start": {"Si": 4, "Ti": 2}, "rise_in_the_cell's_pressure_on_insertion_GPa": 1.94, "estimated_change_at_a_relaxed_volume_eV": {"solution_energy": -0.23, "barrier": -0.06}, "at_the_top": {"neighbours": {"Si": {"count": 2, "shortest_Å": 2.66, "mean_Å": 2.75}, "Ti": {"count": 7, "shortest_Å": 2.77, "mean_Å": 3.09}}, "charge_e": -0.43, "volume_Å³": 25.7, "moment_μB": 0.0, "cell's_moment_μB": 2.3, "atoms_near": "Si -2.46 -1.00 -0.07; Ti 1.18 2.24 1.13; Si 2.27 -0.25 1.69; Ti -0.84 -2.22 -1.61; Ti 2.55 1.05 -0.79; Si -1.37 -1.27 2.47; Si 0.27 -0.30 -3.12; Ti -2.27 1.07 1.91; Ti 0.91 -2.43 1.82; Ti -0.64 2.32 -2.22; Si -1.32 3.02 0.09; Si -2.06 0.13 -2.62; Ti 0.14 0.58 3.48; Si -1.50 -3.18 0.74"}, "moving_most_across_the_top": "Ti, 2.9 Å from the guest", "at_the_end": {"neighbours": {"Si": {"count": 3, "shortest_Å": 2.79, "mean_Å": 2.88}, "Ti": {"count": 6, "shortest_Å": 2.74, "mean_Å": 2.97}}, "charge_e": -0.44, "volume_Å³": 25.7, "moment_μB": 0.0}, "jump_Å": 2.13, "neighbours_left_behind": 4, "other_atoms_that_moved_over_1_Å": ["Ti 2.7", "Si 2.0", "Si 1.6", "Ti 1.3"], "band": [[0.0, 0.0], [0.2, 0.65], [0.7, 1.84], [1.4, 1.17], [1.5, 1.04], [1.5, 1.14], [1.8, 1.31], [2.0, 0.88], [2.1, 1.59], [2.1, 1.68], [2.1, 1.72]], "band's_warnings": ["neb_end_point"], "other_bands'_tops_eV": ["2.11", "2.91", "2.59 (unfinished)", "2.62 (unfinished)"], "moved_with_spin": false, "rise_in_the_cell's_pressure_from_start_to_top_GPa": 0.29}}], "run_times": ["a search for paths on the learned potential PET-MAD-S 1.6 (109 atoms): 4,071 s on 16 vCPUs (AMD EPYC).", "r²SCAN relaxations and elastic bands in our DFT code, for a guest in a void, 15 runs (109 atoms): 20 to 119 s each on one H100.", "searches for saddles and their ends with a learned potential, and not DFT, 10 runs (109 atoms): 6 to 74 s each on one shared H100.", "searches for lower electronic states, and single points in r²SCAN, PBEsol and RPBE, in our DFT code, 8 runs (108 to 109 atoms): 33 to 129 s each on one H100.", "a search for paths on the learned potential PET-MAD-S 1.6, 5 runs (109 atoms): 1,147 to 2,555 s each on 4 vCPUs (AMD EPYC, Intel Xeon).", "r²SCAN relaxation of an element's crystal in our DFT code (2 atoms): 18 s on 8 vCPUs (AMD EPYC).", "PBEsol relaxation of an element's crystal in our DFT code (2 atoms): 12 s on 8 vCPUs (AMD EPYC).", "RPBE relaxation of an element's crystal in our DFT code (2 atoms): 13 s on 8 vCPUs (AMD EPYC).", "searches for lower electronic states, and single points in r²SCAN, PBEsol and RPBE, in our DFT code, 2 runs (108 atoms): 31 to 33 s each on one H200."]}